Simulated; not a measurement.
{"step": "CH3OH* + F* → CH3O* + HF*", "covered_by": "F*, 12 in the cell, or 11.6 a nm²", "face": "Ir(111)", "about": "Part of a network of reactions for the thermal atomic layer deposition of Ir on itself. The slab was cut from the crystal at rev-vdW-DF2's lattice (a = 3.859 Å), and is 11.1 Å thick, with its lowest 67% of atoms held. In rev-vdW-DF2's tests of this slab with Cl, CO and an adatom, a finer k-mesh than the energies' moved an energy of adsorption by up to 0.02 eV (1.0%), a wider cell (where the site was the same) by 0.05 eV (2.3%), and more held layers by 0.06 eV (2.9%), where the percentages are of those energies' mean size.", "method": "Plane-wave PAW DFT in our DFT code. rev-vdW-DF2 made the structures and vibrations, from starts that learned potentials proposed, and r²SCAN+rVV10, optB88-vdW and RPBE are single points on those structures. optB88-vdW is close kin to rev-vdW-DF2, so their agreement shows little. RPBE has no dispersion, so it binds large fragments too weakly, to the slab and to each other. A star marks what is adsorbed. Energies are electronic, with no zero-point energy unless they say so. PET-MAD ran with D3 dispersion. The slab is Ir96, with its lowest 64 atoms held, in a cell of 1.03 nm² by 27.5 Å, with a dipole correction. Its k-mesh is 2×2 shifted for structures and 3×3 shifted for energies, which are extrapolated from a Gaussian smearing of 0.2 eV. Each energy had a search for lower electronic states. rev-vdW-DF2's also tested for a magnet, and the other methods have spin only where it found one. In a bond or a structure the slab's atoms are marked (s) and the layer's (l), and z is from the slab's highest atom under the layer alone. Atoms count as bonded within 1.22 times the sum of their covalent radii plus 0.1 Å, and hollows of different stacking aren't told apart. Wavenumbers are with the slab held still, so by the reduced mass the stretch of a bond to one of its atoms is too low, by up to about half where that atom is much the lighter. The layer is held still too, so the stretch of a heavy atom's bond to one of its light atoms can be several times too low. The layer's copies are spectators, and whatever the equation names is added to them. Every structure has that same count, which stay whole on the slab but are arranged anew, and its energy is taken against the layer alone, as its own search arranged it, which needn't be the lowest way. What is added can squeeze the spectators into the rest of a small cell, which can cost more than on a wide face at this coverage. Only a metal atom that is added, bare or in a complex, may bond to spectators, and not if one of its ligands is their like. Any other bond to one counts as another species, and so as another step. Whether such a layer would form, or last at a process's temperature, isn't tested here. Each reactant and product is at its lowest found, in a cell of its own with the whole layer.", "the_layer_alone_in_rev-vdW-DF2": {"copies_by_their_bonds": {"F to 1 Ir": 12}}, "search": "The learned potential PET-MAD began 18 scans and 40 guesses with the bonds half made, tried tops in 64 further arrangements of the spectators, and refined the lowest. DFT tried 3 of its lowest paths, and a lower one may exist. Moves between sites, of the spectators too, are taken to be faster than the step.", "known_errors": ["Against 15 barriers of small molecules on Ru, Rh, Ir and NiAl, derived from measurements (three are those of functionals that match molecular beams, one of them RPBE), the mean absolute error was 0.41 eV (46% of the mean size) in rev-vdW-DF2, 0.50 (55%) in r²SCAN+rVV10, 0.35 (39%) in optB88-vdW and 0.16 (18%) in RPBE. On average rev-vdW-DF2 put the 7 from the gas 0.56 eV (77%) too low, the 5 splittings on the surface 0.29 eV (31%) too low and the 3 recombinations 0.28 eV (22%) too high. In rev-vdW-DF2, 29 differences between them of over 0.2 eV (0.87 on average) were 58% off, and 86% had the right sign. So rev-vdW-DF2 missed our pass mark (0.2 eV and 25%, with differences under 50% off and 85% right in sign). RPBE met it. Trends between faces are barely tested. No measured case had a halogen, a precursor or a large ligand, or was on Mo or a silicide.", "That check is of clean faces. Among spectators only two values were checked, water's binding among O on Ru and CO's barrier to burning among O on Rh (with 0.44 of a layer, against the measured 0.5), and the mean absolute error was 0.18 eV (20% of the mean size) in rev-vdW-DF2, 0.33 (37%) in r²SCAN+rVV10, 0.18 (21%) in optB88-vdW and 0.27 (30%) in RPBE. These are too few for a pass.", "A lower arrangement may exist. A fragment that is no step's reactant has seldom had such a start.", "Of 161 random states and tops on covered faces, a search twice as long from another seed found one lower by over 0.1 eV for 29 (18%), by 1.12 eV at most, and only a higher one for 25. It found one for 1 of the 2 that had none.", "In 14 random cases with no spin in the narrower cells, VASP's r²SCAN+rVV10 gave the saddles' heights over their two ends within 0.008 eV of this program's on average (1.0% of their mean size), and 0.04 eV at worst."], "outcome": "On the lowest proposed path DFT couldn't converge this step's saddle, so the barrier is only an estimate, which may be too high or too low. The top is no stationary point: DFT relaxed it with its reacting coordinates held where PET-MAD's path was highest, and with springs on any other bond within the adsorbate that was about to part. ", "top_above_the_reactants_eV": {"clean": {"rev-vdW-DF2": 0.2, "r²SCAN+rVV10": 0.3, "optB88-vdW": 0.22, "RPBE": 0.18}}, "in_rev-vdW-DF2": {"apart": {"CH3OH*": "O to 1 Ir", "F*": "F to 1 Ir", "CH3O*": "O to 3 Ir"}, "at_the_top": {"bonds_to_the_slab_Å": {"O5–Ir(s)": [1.97], "F7–Ir(s)": [2.21]}, "own_bonds_Å": {"C1–H2": 1.15, "C1–H3": 1.1, "C1–H4": 1.11, "C1–O5": 1.4, "H6–F7": 0.97}, "bader_charge_e": -0.13, "bader_charges_e": {"C1": 0.5, "H2": 0.02, "H3": 0.1, "H4": 0.06, "O5": -0.89, "H6": 0.73, "F7": -0.65}, "work_function_eV": {"the_layer_alone": 8.29, "with_it": 7.53}, "wavenumbers_cm-1": "630i 94 109 171 205 260 282 331 348 494 924 968 1048 1078 1276 1357 1388 2427 2815 2972 3258", "to_the_nearest_spectators_Å": ["H6–F(l) 1.90", "H4–F(l) 2.68", "O5–F(l) 2.75"], "structure_Å": "C1 0.00 0.00 2.58; H2 0.01 1.03 2.08; H3 -0.29 0.19 3.63; H4 1.03 -0.41 2.52; O5 -0.94 -0.85 1.99; H6 -0.61 -2.62 2.35; F7 0.19 -3.14 2.18; Ir(s) -1.04 -0.88 0.02; Ir(s) 0.29 -3.23 -0.03; F(l) -2.37 -3.20 1.91; F(l) 2.90 1.40 1.90; F(l) -2.43 1.47 1.90"}}, "notes": ["Where a top lies below the reactants or the products, the barrier is only the rise to the higher of those."], "run_times": ["a search for a fragment's layers with the learned potential PET-MAD (118 atoms): 2,085 s on 16 vCPUs (AMD EPYC).", "anneals by molecular dynamics, and relaxations with a learned potential, and not DFT (108 atoms): 127 s on one shared H100.", "relaxations with a learned potential, and not DFT (108 atoms): 1 s on one shared H100.", "rev-vdW-DF2 relaxation of a slab in our DFT code, 4 runs (108 atoms): 71 to 156 s each on 16 vCPUs (AMD EPYC).", "rev-vdW-DF2 single point on a slab in our DFT code, with a search for lower electronic states, 3 runs (108 to 115 atoms): 63 to 664 s each on 16 vCPUs (AMD EPYC).", "a search for a fragment's poses with the learned potential PET-MAD (102 atoms): 256 s on 16 vCPUs (AMD EPYC).", "a search for a step's saddles with the learned potential PET-MAD, 2 runs (103 to 115 atoms): 1,777 to 3,446 s each on 16 vCPUs (AMD EPYC, Intel Xeon).", "a search for a fragment's poses among spectators with the learned potential PET-MAD (114 atoms): 525 s on 16 vCPUs (Intel Xeon).", "rev-vdW-DF2 search for a saddle and its ends in our DFT code, with the learned potential PET-MAD choosing the steps (115 atoms): 4,468 s on 16 vCPUs (Intel Xeon).", "r²SCAN+rVV10 single point on a slab in our DFT code, with a search for lower electronic states, 2 runs (108 to 115 atoms): 259 to 305 s each on 16 vCPUs (AMD EPYC).", "optB88-vdW single point on a slab in our DFT code, with a search for lower electronic states, 2 runs (108 to 115 atoms): 67 to 107 s each on 16 vCPUs (AMD EPYC).", "RPBE single point on a slab in our DFT code, with a search for lower electronic states, 2 runs (108 to 115 atoms): 52 to 94 s each on 16 vCPUs (AMD EPYC).", "rev-vdW-DF2 force constants of an adsorbate by finite differences in our DFT code, 2 runs (115 atoms): 1,096 to 1,553 s each on 16 vCPUs (Intel Xeon)."]}